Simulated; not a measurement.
{"formula": "BiTeI", "space_group": "P2_1/m", "property": "point defect", "of": {"defect": "interstitial I"}, "method": {"name": "DD-RSH-CAM supercell at one k-point, with the atoms held where r²SCAN+rVV10 left them after a search in PBEsol, and corrected for its size", "program": "VASP 6.6.1, with our DFT code for the band gap and the permittivities, and pydefect 0.10.1 for the correction"}, "notes": ["Charges from +1 to −1 were calculated, in a supercell of 48 atoms whose images lie 13.5 Å apart. There, at one mean-value k-point, away from Γ, VASP relaxed nine defect structures with PBEsol, and then, with r²SCAN+rVV10, the best at each charge that the defect held. A relaxation stops, often at its first step in the second functional, once it is predicted to gain under 4 meV more in the first or 8 meV in the second, and that gain is counted. One that runs out of steps may have up to 50 meV left. The size correction (after Kumagai and Oba) uses a static permittivity of 8 to 36 by axis.", "Only its likeliest places were calculated, so a lower one may have been missed. Only the nearest neighbours are listed, so longer bonds may be left out.", "The remaining notes are on the crystal's structure and ground state.", "Without spin–orbit coupling, the gap in r²SCAN+rVV10 of a compound of Pb, Bi or Po can be far wider than the real one, as it is in PbTe and Bi₂Te₃.", "With spin–orbit coupling a gap in r²SCAN+rVV10 is usually too narrow, so it needn't be nearer the real one than the gap without."], "caution": "Some of these results are doubtful; see the notes after them.", "structure": {"cell": {"a": 6.97, "b": 4.36, "c": 7.677, "beta": 90.81}, "sites": [["Bi", "2e", 0.0129, 0.25, 0.2288], ["Te", "2e", 0.7359, 0.25, 0.9208], ["I", "2e", 0.273, 0.25, 0.5887]], "relaxed_in": "r²SCAN+rVV10", "starting_structure": "a calculated one from the Alexandria database"}, "values": {"host_band_gap_eV": 1.81, "stable_charges": null, "transition_levels": [{"charges": "+1/-1", "above_valence_band_eV": null, "below_conduction_band_eV": null}]}, "ground_state": {"method": "r²SCAN+rVV10", "program": "our DFT code", "energy_above_hull_meV_per_atom": 10, "magnetic_order": "none"}, "notes_on_the_results": {"notes": ["VASP then ran DD-RSH-CAM on two of the defect's structures and on the perfect cell, with the atoms held. Those are the states that were stable in r²SCAN or might become so, and the hybrid hasn't tested any other charge. The valence-band top is the perfect cell's highest level, moved by r²SCAN's step from its k-point to the true top, and the gap of 1.8 eV is DD-RSH-CAM's by our DFT code. These values leave out spin–orbit coupling, which narrows the ground state's gap by 1.02 eV. DD-RSH-CAM's share of exact exchange falls from 100% at short range to 10% at long range, which is the inverse of the crystal's electronic permittivity, and is half way between at 0.4 Å.", "As the Fermi level rises through the gap, the defect's charge seems to go from +1 to −1. (+1/−1) isn't settled: at a charge of 0, the search for a trapped electron found only one that has at most a quarter of its orbital on any one atom, and whose depth this method can't give. Whatever that state's energy, the charges +1 and −1 cross 1.17 eV above the valence-band top and 0.64 eV below the conduction-band bottom, so the donor level is at least that deep. The charge of −1 may not be stable at all, since the state at a charge of 0 may lie lower.", "Counting from the valence-band top, the study from r²SCAN+rVV10's energies, in HSE06's gap of 1.7 eV, has (+1/−1) unsettled at 1.14 eV.", "At a charge of −1, it has 2 Bi at 3.26 to 3.33 Å, 3 Te at 3.38 Å and 3 I at 3.46 to 3.49 Å. At a charge of +1, it has 2 Te at 2.82 to 3.36 Å and 1 Bi at 3.02 Å, and one Te atom has moved 1.4 Å away from it.", "The remaining notes are on the crystal's structure and ground state.", "The crystal lies 10 meV per atom above another structure of this formula, one from the Materials Project in space group P3m1."], "on_the_method": {"known_error": "This sort of defect wasn't checked systematically, but donors' levels deeper than 0.1 eV were 0.4 eV from measured ones on average, and anion vacancies' 0.2 eV."}}, "run_times": {"this_property": ["Our DFT code, r²SCAN DFPT permittivity and Born charges with their ground state (6 atoms, 72 k-points, 270-point k-mesh for the density and further k-points of its own for the field's response): 38 s on 16 vCPUs (AMD EPYC).", "Our DFT code, RPA@r²SCAN dielectric matrix at one q-point with its ground state (6 atoms, 2 k-points, 973 empty bands, 150 eV screening cutoff): 10 s on 16 vCPUs (AMD EPYC).", "Our DFT code, DD-RSH-CAM single point (6 atoms, 72 k-points): 2.4 min on 16 vCPUs (Intel Xeon).", "Our DFT code, DD-RSH-CAM's screened stand-in single point with band energies (6 atoms, 72 k-points, bands at 6 k-points): 2.8 min on 16 vCPUs (Intel Xeon).", "Our DFT code, r²SCAN single point, 2 runs (6 atoms): 10 s (48 k-points) and 14 s (168 k-points) on 4 vCPUs (Intel Xeon).", "Our DFT code, r²SCAN single point with band energies, 4 runs (6 atoms): from 11 s (105 k-points, bands at 4 k-points) to 26 s (48 k-points, bands at 95 k-points) on 4 vCPUs (Intel Xeon), summing to 65 s.", "Our DFT code, HSE06 single point with band energies (6 atoms, 48 k-points, bands at 5 k-points): 60 s on 16 vCPUs (AMD EPYC).", "Our DFT code, r²SCAN DFPT Γ-point phonons, permittivity and Born charges with their ground state (6 atoms, 72 k-points, 270-point k-mesh for the density and further k-points of its own for the field's response): 55 s on 16 vCPUs (AMD EPYC).", "pydefect, finite-size charge corrections, 14 runs: 2 to 4 s each on 4 vCPUs (AMD EPYC), summing to 42 s.", "Its runs, timed or not, include those on the perfect crystal, and the semilocal search for the defect's structures."]}}